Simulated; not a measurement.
{"formula": "RbSbO2", "space_group": "C2/c", "property": "dielectric response", "method": {"name": "r²SCAN perturbation theory, at 0 K", "program": "dft", "known_error": "In our tests against measurements, in r²SCAN, electronic permittivities of main-group and closed-shell compounds were typically 4% too high (65 crystals), and static ones under 20 were 4% off (85, mostly measured at room temperature)."}, "notes": ["The indices and the reflectance, at normal incidence, hold well below the gap and above the vibrations, and the polarisability is by Clausius and Mossotti's relation. A single permittivity is a mean over directions, and the single index and the reflectance follow from the mean electronic permittivity. The principal indices are listed lowest first, and the birefringence is their spread.", "Tensors have x along a and y in the plane of a and b, and a Born tensor is that of the atom at its site's listed position, with a row for each direction of the field.", "The listed frequencies are harmonic, at Γ and transverse, with each degenerate set given once. Stability away from Γ wasn't calculated.", "The values leave out spin–orbit coupling.", "The remaining notes are on the crystal's structure and ground state.", "The gap in r²SCAN is typically 20 to 30% too narrow, by our tests."], "caution": "The crystal's structure or ground state is in some doubt; see the notes after the results.", "structure": {"cell": {"a": 8, "b": 9.021, "c": 5.596, "beta": 123.32}, "sites": [["Rb", "4e", 0, 0.1415, 0.25], ["Sb", "4e", 0, 0.5892, 0.25], ["O", "8f", 0.1756, 0.4528, 0.21]], "relaxed_in": "r²SCAN", "starting_structure": "a calculated one from the Materials Project"}, "values": {"static_permittivity": 9.29, "electronic_permittivity": 3.39, "ionic_permittivity": 5.9, "refractive_index": 1.84, "principal_refractive_indices": [1.743, 1.763, 2.005], "birefringence": 0.262, "reflectance_below_the_gap": 0.088, "electronic_polarisability_Å3_per_formula_unit": 8.93, "static_permittivity_tensor": [[7.94, 0, -3.73], [0, 6.33, 0], [-3.73, 0, 13.6]], "electronic_permittivity_tensor": [[3.28, 0, -0.42], [0, 3.11, 0], [-0.42, 0, 3.78]], "born_charges_e": [{"site": "Rb", "mean": 1.27, "tensor": [[1.3, 0, 0.17], [0, 1.23, 0], [0.19, 0, 1.29]]}, {"site": "Sb", "mean": 2.65, "tensor": [[2.23, 0, -1.23], [0, 1.74, 0], [-1.22, 0, 3.98]]}, {"site": "O", "mean": -1.96, "tensor": [[-1.76, 0.92, 0.53], [0.36, -1.49, -0.2], [0.52, -0.81, -2.64]]}], "infrared_active_frequencies_cm-1": [82, 85, 110, 145, 275, 321, 406, 540, 620], "permittivity_that_each_adds": [0.38, 0.81, 0.53, 0.61, 3.0, 0.13, 0.02, 0.31, 0.11], "other_optical_frequencies_cm-1": [59, 76, 85, 107, 163, 181, 214, 227, 417, 423, 577, 611], "highest_polar_longitudinal_frequency_cm-1": 655}, "ground_state": {"method": "r²SCAN", "program": "dft", "energy_above_hull_meV_per_atom": 0, "magnetic_order": "none"}, "notes_on_the_results": {"notes": ["Of the 5.90 that the ions add to the mean permittivity, 3.00 comes from the vibration at 275 cm⁻¹ (kinetic energy 84% O and 16% Sb), 0.81 from that at 85 cm⁻¹ (64% Rb and 28% Sb) and 0.61 from that at 145 cm⁻¹ (82% O and 10% Rb). The lowest vibration that adds 0.1 or more is at 82 cm⁻¹ (63% Rb and 32% Sb), and adds 0.38. The polar vibrations' mean frequency, weighted by what each adds and taken over inverse squares, is 144 cm⁻¹.", "The lowest optical vibration's kinetic energy is 69% Sb and 29% O, and the highest one's 90% O.", "The structure's symmetry forbids piezoelectricity.", "The remaining notes are on the crystal's structure and ground state.", "Learned potentials relaxed some other structures of this formula and put them higher, and DFT didn't calculate them, so one may still be lower."]}, "run_times": {"this_property": ["r²SCAN DFPT Γ-point phonons, permittivity and Born charges with their ground state (8 atoms, 80 k-points, further k-points of its own for the field's response): 19 s on 16 vCPUs (AMD EPYC)."]}}